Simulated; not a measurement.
{"material": "amorphous Si₃₀Ge₂₀Se₃₁Te₁₉", "nominal_atomic_percent": {"Ge": 20.0, "Se": 31.0, "Si": 30.0, "Te": 19.0}, "how_its_cells_were_made": "A learned potential (a NEP) cooled 6 melts of about 100 atoms (starting temperature 1200 K) at 0.7 K/ps, under 0.3 GPa, and another, PET-MAD, annealed them. VASP, in r²SCAN+rVV10 without spin, then relaxed each glass's atoms and volume at 0 K. The melts were cooled under a load, which was chosen to bring six trial glasses near their measured densities. So fast a quench leaves more disorder than a real glass has, and the composition may really crystallise or unmix.", "cell": "Number 2 of 6. One cell's values scatter about the glass's.", "atoms_in_the_cell": {"Ge": 20, "Se": 31, "Si": 30, "Te": 19}, "structure": {"method": "A learned potential's quench, last relaxed in r²SCAN+rVV10 by our DFT code.", "cubic_cell_side_angstrom": 14.354, "positions_angstrom": {"Ge": [[11.52, 9.03, 6.72], [10.58, 13.07, 13.79], [11.52, 11.48, 2.55], [4.82, 4.24, 5.2], [0.11, 5.48, 8.31], [8.09, 13.47, 13.49], [2.79, 10.5, 0.29], [8.13, 6.9, 12.59], [10.85, 8.0, 4.57], [9.33, 4.37, 9.27], [7.64, 5.6, 7.81], [10.41, 7.95, 8.63], [8.51, 4.78, 5.62], [0.43, 13.82, 0.56], [0.37, 11.13, 0.6], [11.67, 13.93, 2.67], [8.05, 2.32, 5.98], [2.49, 6.49, 13.71], [13.98, 9.1, 7.25], [13.62, 10.23, 2.76]], "Se": [[9.04, 6.76, 0.57], [5.84, 0.2, 8.4], [0.42, 1.99, 1.65], [9.63, 12.67, 7.62], [8.86, 9.02, 3.64], [10.52, 9.91, 10.01], [13.31, 2.97, 12.64], [5.57, 8.03, 1.29], [2.81, 13.94, 6.08], [13.78, 7.17, 10.06], [4.05, 4.29, 9.11], [8.11, 1.43, 2.28], [6.85, 4.74, 12.36], [4.9, 7.5, 6.3], [8.18, 12.7, 3.74], [5.43, 8.31, 11.68], [0.87, 13.19, 2.97], [10.09, 1.22, 5.5], [1.26, 1.86, 8.74], [8.51, 2.21, 9.83], [9.73, 2.47, 13.58], [2.83, 4.91, 11.92], [0.09, 10.54, 5.15], [2.43, 3.81, 5.74], [2.65, 7.96, 9.34], [2.57, 8.41, 3.63], [7.95, 9.57, 6.98], [2.71, 1.07, 12.18], [13.92, 1.5, 5.41], [3.56, 10.61, 7.0], [6.99, 11.21, 10.02]], "Si": [[11.91, 2.22, 14.29], [4.27, 11.95, 13.3], [5.78, 4.12, 7.64], [3.03, 2.83, 7.67], [4.41, 8.82, 8.14], [4.31, 14.32, 13.47], [2.09, 8.78, 13.09], [7.93, 5.01, 1.46], [11.75, 6.3, 9.73], [9.37, 3.15, 1.39], [0.84, 0.44, 7.0], [4.35, 1.05, 6.88], [8.83, 10.86, 8.73], [6.27, 9.04, 9.66], [0.58, 3.32, 14.24], [7.02, 2.15, 8.13], [10.85, 11.3, 6.2], [13.0, 12.25, 5.84], [3.95, 9.46, 2.1], [13.47, 13.93, 4.22], [4.04, 9.33, 5.17], [2.7, 3.08, 13.31], [6.03, 4.58, 0.11], [3.34, 9.15, 11.17], [4.34, 3.01, 0.7], [12.36, 0.01, 0.46], [8.0, 7.85, 8.5], [9.55, 0.18, 3.54], [9.79, 11.07, 4.1], [4.41, 6.15, 0.75]], "Te": [[5.75, 1.65, 4.75], [6.42, 0.85, 12.47], [10.94, 5.41, 5.04], [11.93, 4.05, 8.53], [5.28, 10.88, 3.67], [10.62, 10.63, 0.24], [3.37, 4.58, 2.51], [3.41, 11.66, 10.89], [12.63, 7.79, 2.7], [6.63, 11.29, 13.97], [14.0, 9.29, 13.13], [7.05, 5.82, 3.75], [4.21, 0.63, 1.54], [0.34, 5.75, 0.59], [9.79, 13.27, 11.36], [11.74, 3.49, 2.14], [0.25, 6.8, 6.09], [10.26, 5.35, 11.58], [13.88, 12.95, 8.09]]}}, "density": {"method": "The volume that VASP's r²SCAN+rVV10 gave after the learned potential's quench.", "known_error": "It was about 4% under the measured density in 32 chalcogenide glasses and films.", "g_per_cm3": 4.02}, "thermal_conductivity": {"method": "Calculated by the harmonic theory of Allen and Feldman, in r²SCAN+rVV10 without spin, by our plane-wave PAW DFT code. That relaxed the cell's atoms again at its volume, to 0.003 eV/Å, and found its force constants by perturbation theory, at 300 eV and Γ. They were interpolated to 4×4×4 wavevectors. The long-ranged forces of the Born charges are left out in this cell, where the filled and empty levels at that k-point, which may be a defect's, lie within 0.5 eV, and the levels there are smeared by 0.05 eV. A mode's diffusivity sums its couplings to the others by the heat flux, and we gave that sum's delta function a Gaussian's standard deviation of 0.48 meV, which is four spacings of the lower half of the modes. The modes have Bose–Einstein statistics, and the structure is frozen at every temperature. Anharmonicity, the long free paths of sound waves, any electrons' heat and a film's interfaces are left out.", "known_error": "It usually reads low, and it failed its check on changes. For about 35 chalcogenide glasses and films at room temperature, it gave a median of about 0.75 of the measured value, and 0.6 to 1.15 for eight in ten. Most bulk selenides read about 0.7, as did Ge₂Sb₂Te₅, the best-measured film, while one laboratory's films and two Te-rich glasses mostly read high. It followed the changes among bulk Ge–Ga–Se glasses, but among like tellurides it did worse than assuming none. Other temperatures are unchecked, and many such glasses soften or crystallise below 600 K.", "at_300_k_w_per_m_k": 0.143, "along_x_y_and_z_at_300_k_w_per_m_k": [0.153, 0.147, 0.129], "by_temperature_w_per_m_k": {"100 K": 0.125, "150 K": 0.134, "200 K": 0.139, "250 K": 0.142, "300 K": 0.143, "400 K": 0.145, "500 K": 0.146, "600 K": 0.146}}, "run_times": ["r²SCAN+rVV10 relaxation, perturbation theory and Allen–Feldman sums in our DFT code (100 atoms): 848 s on 16 vCPUs (AMD EPYC)."]}